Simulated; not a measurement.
{"formula": "Ti4Pd5Zn", "space_group": "P4/mmm", "property": "relaxed structure and formation energy", "method": {"name": "r²SCAN", "program": "dft", "known_error": "On alloys and other crystals with few anions or none in our tests, it missed measured formation enthalpies by 0.05 eV per atom and volumes by 1.5% on average. Its competing phases and elements may have used any of our builds. Put on one zero, their energies agreed within 0.13 meV per atom in nine of ten, but about one magnetic run in fifty ended in another state."}, "notes": ["A learned potential took the relaxation's first steps, and DFT finished it. No distortion of lower symmetry was looked for, except any that an order of spins or orbitals brings, so the crystal may be unstable against one.", "The hull is built from a list of measured and predicted phases of these elements, in the same method. Most of those were relaxed by a learned potential and then loosely by DFT, which in a few left the potential's cell as it was.", "In our tests the cohesive energies of 22 transition metals missed by 0.4 eV per atom on average, and a compound carries its elements' errors in proportion.", "The states at the Fermi level are averaged over about 0.1 eV.", "A label such as Ti1 counts that element's sites, in the structure's order.", "The formation energy is relative to ω-Ti (lower in r²SCAN than its usual form), fcc Pd (ferromagnetic in r²SCAN, unlike the real metal; the moments lower that metal by about 10 meV per Pd atom) and hcp Zn.", "Our list of phases has no other structure of this formula, so none was compared.", "r²SCAN can give a metal moments that are too large, or that the real one lacks, and can choose the wrong order."], "caution": "Some of these results are doubtful; see the notes after them.", "structure": {"cell": {"a": 2.838, "c": 18.8}, "sites": [["Ti", "2g", 0, 0, 0.1023], ["Ti", "2g", 0, 0, 0.3071], ["Pd", "1c", 0.5, 0.5, 0], ["Pd", "2h", 0.5, 0.5, 0.2045], ["Pd", "2h", 0.5, 0.5, 0.4076], ["Zn", "1b", 0, 0, 0.5]], "relaxed_in": "r²SCAN", "before_relaxation": {"source": "a calculated one from the Alexandria database", "space_group": "P4/mmm", "cell": {"a": 2.864, "c": 18.76}, "sites": [["Ti", "2g", 0, 0, 0.1018], ["Ti", "2g", 0, 0, 0.3059], ["Pd", "1c", 0.5, 0.5, 0], ["Pd", "2h", 0.5, 0.5, 0.2035], ["Pd", "2h", 0.5, 0.5, 0.4059], ["Zn", "1b", 0, 0, 0.5]]}}, "values": {"formation_energy_eV_per_atom": -0.565, "energy_above_hull_meV_per_atom": 27, "cohesive_energy_eV_per_atom": 4.64, "band_gap_eV": 0.0, "states_at_fermi_level_per_eV_per_atom": 0.7, "unenhanced_sommerfeld_coefficient_mJ_per_K2_per_mol_of_atoms": 1.64, "density_g_per_cm3": 8.65, "volume_Å3_per_atom": 15.14, "magnetic_order": "antiferromagnetic", "kind_of_order_is_decided_in_this_method": false, "net_moment_μB_per_formula_unit": 0.0, "dimensions_of_bonding": 3, "is_polar": false, "nearest_neighbours_Å": {"Pd–Zn": 2.65, "Ti–Pd": 2.76}, "neighbours": {"Ti1": "8 Pd at 2.78 Å and 4 Ti at 2.84 Å [cuboctahedron]", "Ti2": "8 Pd (4 at 2.76 and 4 at 2.78 Å) and 4 Ti at 2.84 Å [cuboctahedron]", "Pd1": "8 Ti at 2.78 Å and 4 Pd at 2.84 Å [cuboctahedron]", "Pd2": "8 Ti at 2.78 Å and 4 Pd at 2.84 Å [cuboctahedron]", "Pd3": "4 Zn at 2.65 Å, 4 Ti at 2.76 Å and 4 Pd at 2.84 Å [cuboctahedron]", "Zn": "8 Pd at 2.65 Å and 4 Zn at 2.84 Å [cuboctahedron]"}, "shortest_distances_of_other_pairs_Å": {"Ti–Zn": 3.63}, "lowest_mixture_of_other_formulas": [{"formula": "Ti2Pd3Zn", "space_group": "P4mm", "share_of_atoms": 0.6, "formation_energy_eV_per_atom": -0.617, "structure_is_by_analogy": true}, {"formula": "Ti2Pd3", "space_group": "Cmcm", "share_of_atoms": 0.25, "formation_energy_eV_per_atom": -0.616, "structure_is_from": "the Materials Project"}, {"formula": "Ti2Pd", "space_group": "I4/mmm", "share_of_atoms": 0.15, "formation_energy_eV_per_atom": -0.453, "structure_is_from": "the Materials Project"}], "energy_above_that_mixture_meV_per_atom": 27}, "notes_on_the_results": {"notes": ["The magnetic order is undecided, since the lowest states are too close to rank with confidence."]}, "run_times": {"relaxation_and_ground_state": ["The learned potential PET-MAD, first guess at the structure, which DFT may not use (10 atoms): 11 s on 4 vCPUs (AMD EPYC).", "r²SCAN single point, 12 runs (10 atoms): from 9 s (64 k-points, spin-polarised) to 68 s (576 k-points, spin-polarised) on 4 vCPUs (AMD EPYC), summing to 5.7 min.", "r²SCAN single point, 17 runs (20 atoms, spin-polarised, light settings): from 17 s (196 k-points) to 30 s (200 k-points) on 16 vCPUs, summing to 6.0 min.", "r²SCAN relaxation (10 atoms, 242 k-points, spin-polarised, 5 steps): 12 s on 16 vCPUs (AMD EPYC).", "r²SCAN single point, 3 runs (20 atoms, 200 k-points, spin-polarised, light settings): 57 to 82 s each on 16 vCPUs (AMD EPYC), summing to 3.6 min.", "r²SCAN single point with band energies (10 atoms, 576 k-points, bands at 167 k-points, spin-polarised): 31 s on 16 vCPUs (AMD EPYC).", "Together these used 3.2 vCPU-hours."]}}